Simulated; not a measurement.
{"title": "A matched pair for the selective deposition of Ru: RuO₄, with PhSH as the inhibitor, on Ru(0001) and on SiOCH", "precursor": "RuO₄ [ruthenium tetroxide]", "inhibitor": "PhSH [benzenethiol]", "co-reactant": "H₂ [hydrogen]", "series": ["Selective deposition: RuO₄ [ruthenium tetroxide], after each inhibitor, on two surfaces. The first is bare Ru(0001), and the second is methylated amorphous SiO₂ (a model of SiOCH), with 2.8 Si–CH₃ and 1.4 OH per nm²"], "method": "Plane-wave PAW DFT, on periodic slabs. Learned potentials quenched any glass and proposed the poses and paths, and r²SCAN+rVV10 refined the lowest, so it gives the structures, bond lengths and charges. The other functionals' energies are single points on those structures, with hybrids only where the slab has a gap. A lower pose or path may exist, and only a few sorts of first reaction were searched. On a layer those were up to three sorts at what is left of the surface, and one attack on the inhibitor.", "known_errors": "Such calculations failed our test of whether they predict a measured selectivity. A kinetic rule, which we fixed beforehand, turned their energies into a call of growth on one surface, on the other, or with no selectivity. It was right for 22 of 50 published cases (44%), where always saying “no selectivity” is right for 25. Of the 25 selective cases it got 6 and had 3 backwards, and it called 9 of the other 25 selective. Where all the functionals agreed it was right for 19 of 38. On 24 further cases it got 11, as does that same guess. This tests the slabs, the energies and that rule together, and says nothing of any one energy's accuracy. The simpler comparisons of rates that are given here weren't tested themselves, and neither they nor the methods' agreement should be read as a forecast of whether or where a film grows. Each surface is one small, ideal patch, which is taken to stay as it is. A rate is that of the most reactive site that was found, however scarce, so a face with few such sites can seem as reactive as one with many. Steps, grain boundaries, dirt, later reactions, the precursor's decomposition in the gas and the growth of nuclei are left out, so a ratio of first steps' rates isn't a film's selectivity. This method's transition states missed our check against measurements: r²SCAN+rVV10 put 18 of 19, mostly of small molecules on silicon and metals, lower against the gas than experiments do, and was off by 0.38 eV on average (76% of their mean size, or 3.7 decades in a rate at 250 °C), and rev-vdW-DF2 by 0.30 eV (59%). A second check judged r²SCAN+rVV10's mean errors by pass marks that we fixed beforehand. Its measurements are mostly of small molecules, and its desorptions mostly of weakly bound ones, near 200 K. The 55 free-energy barriers to desorption from metals were 22% off, mostly too high, which passes, but is no better than guessing one value for all (rev-vdW-DF2 was 30% off, mostly too low, and misses). Without Au and Ag r²SCAN+rVV10's error is 32%, which would miss. The 31 on bare oxides and graphite were 18% off, which passes (rev-vdW-DF2 was 29% off, and misses). The 20 prefactors of desorption were 1.5 decades off, mostly too high, which only just passes, but is no better than guessing one value for all. The 16 free-energy barriers to a first reaction on metals were 26% off, mostly too low, which misses (rev-vdW-DF2 was 26% off, mostly too low, and misses). The 14 free-energy barriers to a layer's decomposition on metals were 51% off, mostly too high, which misses, and is no better than guessing one value for all (rev-vdW-DF2 was 50% off, and misses). The worst was four times too high, in a perfect layer that left its fragments no free site, and 3 more layers gave no value. The 10 chances that a precursor reacts at a collision were 4.2 decades off, too high in 8, which misses, and is no better than guessing one value for all (rev-vdW-DF2 was 4.0 decades off, too high in 8, and misses). About half of those references are our estimates from the dose that saturates a face, whereas the calculation is for its best site. The 12 chances that H₂ or CH₄ reacts at a collision with a metal were 1.6 decades off, too high in 12, which passes (rev-vdW-DF2 was 1.0 decades off, too high in 10, and passes). The 43 full layers' densities were 27% off, which misses. On metals the outcome was right for 42 of 43 molecules that react on heating, and 18 of 27 that leave whole, which misses. Another 5 of its slowest cases hadn't ended. No rate was checked for a precursor of Mo, Ru or Hf, on a native oxide, or for any precursor on a layer. The SiOCH slab may not be in its lowest form. ", "definitions": "Energies are electronic ones, in eV, with no zero-point term. A binding energy, a top and a reaction energy count from the surface and the molecule apart, and are negative where they lie lower. A reaction's top is its highest saddle, or what stands in for one, and its products may lie higher still. Its barrier is that top above the whole molecule's bound state, as it's given. No barrier was searched between that state and the gas or a path's start, so the desorption barrier is taken as the binding's size. A reaction's values are those of the site where its path was followed, and its product may lie lower at another. A table of the fastest reaction's rates takes each method's own fastest at each temperature. But on a layer each reaction's way in from the gas was followed too, and gives the top where it's the harder step. A layer's loss counts from the intact layer, with any co-reactant apart. It's that of one of the better-held molecules, so a weaker one may go sooner, and the last ones later. A method that has no value for it is given r²SCAN+rVV10's in the fates. Those and the uptakes are a freshly dosed layer's, before any co-reactant. A star marks what is bound to the surface, and ·H a molecule or ligand that has taken up a hydrogen.", "rates": {"about": "Rates are by transition-state theory, from each named method's energies on r²SCAN+rVV10's structures, with a value for each temperature. The spread is the range of the methods' logarithms. rev-vdW-DF2 and optB88-vdW are close kin, so their agreement shows little. Gases are ideal, with their translation, rigid rotation, symmetry number and spin. Calculated vibrations are r²SCAN+rVV10's harmonic ones, of the whole molecule and of the surface's light atoms that it engages. A small imaginary one counts as real, and any under 50 cm⁻¹ is raised to that. Vibrations from the clean face are r²SCAN+rVV10's harmonic ones for the same sort of state without the inhibitor, so they leave out any entropy that crowding takes. Estimated vibrations come from a rule of ours, which turns a gas's rigid motions into soft vibrations and is fitted to calculated ones, so their prefactors are only typical ones. On 919 calculated states, most of them outside that fit, it misses the free energy's thermal part by 12% on average (about 13-fold in a rate at 280 °C), and by far more with bulky ligands, so it's shifted to match a like calculated state where there is one. Every site is taken to cover 0.2 nm², to match the calculated one, to ignore its neighbours and to trap each molecule that strikes it while it's empty. Desorption follows from that by detailed balance. “At once” marks a constant over kT/h, about 10¹³ s⁻¹, where this theory fails and no spread is given. A reaction's rate is how fast an unreacted site is converted for good, if that were its only reaction. A product can fall back until its by-product leaves, or until a further step uses it up, which is assumed to take a second. Only the time that a site spends unreacted is counted, so a rate can exceed that step's. A reaction with no barrier, whose product lies below the bound molecule, is taken straight from the gas, with no wait as that molecule, so its rate is an upper limit. A layer's group that leaves as a molecule counts as lost only once it's in the gas. An H atom that splits off an arriving molecule on a metal is assumed not to return. The rate includes the wait for a molecule, so it can't exceed the collisions, and methods that all reach that limit may still differ on the barrier. Tunnelling, other conformers and a weakly bound molecule's free gliding are left out, so the spread isn't the whole error. These are single steps on an ideal face, and not rates of growth.", "celsius": [150, 250, 350], "pressures_Pa": {"precursor": 10, "inhibitor": 100, "co-reactant": 100}}, "surfaces": {"Ru(0001)": {"is": "bare Ru(0001)", "work_function_eV": {"r²SCAN+rVV10": 5.15}}, "SiOCH": {"is": "methylated amorphous SiO₂ (a model of SiOCH), with 2.8 Si–CH₃ and 1.4 OH per nm²", "note": "This is one patch of 1.5 nm² of one glass, whose sites differ from each other and from other patches'. It has strained small rings, and hollows about 5 Å deep. Its methyls are all on top, where a real low-k film also has them inside, and often pores.", "slab's_band_edges_from_the_vacuum_eV": {"r²SCAN+rVV10": {"highest_filled": -7.73, "lowest_empty": -1.43}, "HSE06-D3(BJ)": {"highest_filled": -8.57, "lowest_empty": -1.24}}}}, "precursor_on_the_clean_surfaces": {"Ru(0001)": {"cell": "1.01 nm², 64 atoms before the gas, 3×3 k-points and 540 eV", "doubts": ["Some of these results are doubtful; see the notes after them."], "whole_molecule": {"held_by": "9 bonds between its O and the face's Ru and 1 bond between its Ru and the face's Ru", "shortest_distances_Å": {"its O to the face's Ru": 2.13, "its Ru to the face's Ru": 2.78}, "its_most_stretched_bond": "Ru–O, by 17%", "bader_charge_of_the_bound_molecule_e": -1.9, "binding_energy_eV": {"r²SCAN+rVV10": -4.76, "rev-vdW-DF2": -4.09, "optB88-vdW": -4.15, "spread": "0.67 eV (14%)"}, "vibrations": "calculated", "desorption": {"log10_prefactor_per_second_at_250_C": 16.8, "log10_rate_constant_per_second": {"r²SCAN+rVV10": [-39.2, -28.5, -21.2], "rev-vdW-DF2": [-31.1, -21.9, -15.7], "optB88-vdW": [-31.9, -22.5, -16.2], "spread": [8.1, 6.6, 5.5]}}}, "fastest_reaction_by_r²SCAN+rVV10_at_250_C": {"equation": "RuO₄ → RuO₃* + O*", "doubts": ["Some of these results are doubtful; see the notes after them."], "sort": "scission of its Ru–O bond", "lengths_at_its_top_Å": {"Ru–O, parting": 2.31}, "bader_charge_of_the_gas's_atoms_at_its_end_e": -2.4, "barrier_eV": "Its top lies below the bound state that is given.", "top_eV": {"r²SCAN+rVV10": -5.26, "rev-vdW-DF2": -4.54, "optB88-vdW": -4.56, "spread": "0.72 eV (14%)"}, "reaction_energy_eV": {"r²SCAN+rVV10": -5.64, "rev-vdW-DF2": -4.83, "optB88-vdW": -4.86, "spread": "0.81 eV (14%)"}, "vibrations": "calculated", "notes_on_the_results": {"doubts": ["One of its bonds parts where no saddle was located, so its saddle is that of another stage.", "Its reaction energy is that of a lower form of the product, to which no way was calculated."]}}, "log10_rate_of_the_fastest_reaction_per_site_per_second": {"r²SCAN+rVV10": [4.3, 4.3, 4.2], "rev-vdW-DF2": [4.3, 4.3, 4.2], "optB88-vdW": [4.3, 4.3, 4.2], "spread": [0.0, 0.0, 0.0]}, "notes_on_the_results": {"doubts": ["The search for poses also met a reacted state (RuO₄ → RuO₂* + O* + O*) at about -6.7 eV in r²SCAN+rVV10, below the bound molecule and every product on the surface that is given. No path to it is given, so the molecule may be held more firmly than these values and rates suggest.", "One of its paths starts from a minimum at about -5.3 eV in r²SCAN+rVV10, which lies below the bound molecule but wasn't counted as whole. A molecule that settles there is held more firmly, and may face higher barriers, than is given."]}}, "SiOCH": {"cell": "1.45 nm², 109 atoms before the gas, 1×1 k-points and 540 eV", "doubts": ["Some of these results are doubtful; see the notes after them."], "whole_molecule": {"held_by": "1 hydrogen bond between its O and the face's H", "shortest_distances_Å": {"its O to the face's H": 2.04}, "bader_charge_of_the_bound_molecule_e": -0.03, "binding_energy_eV": {"r²SCAN+rVV10": -0.6, "rev-vdW-DF2": -0.48, "optB88-vdW": -0.69, "HSE06-D3(BJ)": -0.7, "ωB97M-V": -0.58, "spread": "0.22 eV (37%)"}, "vibrations": "calculated", "desorption": {"log10_prefactor_per_second_at_250_C": 15.4, "log10_rate_constant_per_second": {"r²SCAN+rVV10": [9.5, 10.7, 11.4], "rev-vdW-DF2": [11.0, 11.9, 12.5], "optB88-vdW": [8.5, 9.8, 10.7], "HSE06-D3(BJ)": [8.4, 9.8, 10.6], "ωB97M-V": [9.8, 10.9, 11.6], "spread": [2.6, 2.1, 1.9]}}}, "fastest_reaction_by_r²SCAN+rVV10_at_250_C": {"equation": "C–H* + RuO₄ → C–(RuO₄·H)*", "doubts": ["Some of these results are doubtful; see the notes after them."], "sort": "addition of the face's C–H to two of its oxo ligands", "lengths_at_its_top_Å": {"C–H, parting": 1.49, "H–O, forming": 1.12, "O–C, forming": 2.27}, "bader_charge_of_the_gas's_atoms_at_its_end_e": -1.21, "barrier_eV": {"r²SCAN+rVV10": 1.39, "rev-vdW-DF2": 1.3, "optB88-vdW": 1.37, "HSE06-D3(BJ)": 1.3, "ωB97M-V": 1.37, "spread": "0.09 eV (6%)"}, "top_eV": {"r²SCAN+rVV10": 0.78, "rev-vdW-DF2": 0.83, "optB88-vdW": 0.68, "HSE06-D3(BJ)": 0.6, "ωB97M-V": 0.79, "spread": "0.23 eV (29%)"}, "reaction_energy_eV": {"r²SCAN+rVV10": -1.36, "rev-vdW-DF2": -1.07, "optB88-vdW": -1.23, "HSE06-D3(BJ)": -2.16, "ωB97M-V": -2.54, "spread": "1.47 eV (108%)"}, "vibrations": "calculated", "log10_prefactor_per_second_at_250_C": 11.5, "notes_on_the_results": {"doubts": ["Its reaction energy is that of a lower form of the product, to which no way was calculated."]}}, "log10_rate_of_the_fastest_reaction_per_site_per_second": {"r²SCAN+rVV10": [-8.9, -7.2, -6.0], "rev-vdW-DF2": [-9.5, -7.7, -6.4], "optB88-vdW": [-7.7, -6.3, -5.2], "HSE06-D3(BJ)": [-6.7, -5.4, -4.5], "ωB97M-V": [-9.0, -7.3, -6.1], "spread": [2.8, 2.3, 1.9]}, "other_reactions": [{"equation": "O–H* + RuO₄ → O–RuO₃(OH)*", "r²SCAN+rVV10": {"reaction_energy_eV": 0.54}, "notes_on_the_results": {"doubts": ["At 250 °C its product mostly falls back."]}}], "notes_on_the_results": {"doubts": ["The search for poses also met a reacted state at about -1.7 eV in r²SCAN+rVV10, below the bound molecule and every product on the surface that is given. No path to it is given, so the molecule may be held more firmly than these values and rates suggest."]}}}, "inhibitor_on_the_clean_surfaces": {"Ru(0001)": {"cell": "1.01 nm², 64 atoms before the gas, 3×3 k-points and 510 eV", "whole_molecule": {"held_by": "3 bonds between its S and the face's Ru and 5 bonds between its C and the face's Ru", "shortest_distances_Å": {"its S to the face's Ru": 2.35, "its C to the face's Ru": 2.12}, "its_most_stretched_bond": "C–C, by 4%", "bader_charge_of_the_bound_molecule_e": -0.58, "binding_energy_eV": {"r²SCAN+rVV10": -3.65, "rev-vdW-DF2": -3.16, "optB88-vdW": -2.77, "spread": "0.88 eV (24%)"}, "vibrations": "calculated", "desorption": {"log10_prefactor_per_second_at_250_C": 19.5, "log10_rate_constant_per_second": {"r²SCAN+rVV10": [-24.2, -15.9, -10.2], "rev-vdW-DF2": [-18.5, -11.2, -6.3], "optB88-vdW": [-13.8, -7.4, -3.1], "spread": [10.4, 8.5, 7.1]}}}, "fastest_reaction_by_r²SCAN+rVV10_at_250_C": {"equation": "PhSH → SPh* + H*, by S–H scission", "doubts": ["Some of these results are doubtful; see the notes after them."], "sort": "scission of its S–H bond", "lengths_at_its_top_Å": {"S–H, parting": 1.39}, "bader_charge_of_the_gas's_atoms_at_its_end_e": -0.97, "barrier_eV": {"r²SCAN+rVV10": 0.26, "rev-vdW-DF2": 0.16, "optB88-vdW": 0.06, "spread": "0.20 eV (77%)"}, "reaction_energy_eV": {"r²SCAN+rVV10": -5.01, "rev-vdW-DF2": -4.5, "optB88-vdW": -4.16, "spread": "0.85 eV (17%)"}, "vibrations": "calculated", "log10_prefactor_per_second_at_250_C": 12.5, "notes_on_the_results": {"doubts": ["Its saddle is very loose, or another motion's.", "Its reaction energy is that of a lower form of the product, to which no way was calculated."]}}, "log10_rate_of_the_fastest_reaction_per_site_per_second": {"r²SCAN+rVV10": [5.4, 5.3, 5.3], "rev-vdW-DF2": [5.4, 5.3, 5.3], "optB88-vdW": [5.4, 5.3, 5.3], "spread": [0.0, 0.0, 0.0]}, "other_reactions": [{"equation": "PhSH → S* + C₆H₅* + H*, in which further bonds part too", "r²SCAN+rVV10": {"reaction_energy_eV": -5.66}, "notes_on_the_results": {"doubts": ["Bonds other than its own changed too, and the energies include that."]}}]}, "SiOCH": {"cell": "1.45 nm², 109 atoms before the gas, 1×1 k-points and 540 eV", "whole_molecule": {"held_by": "1 hydrogen bond between its S and the face's H", "shortest_distances_Å": {"its S to the face's H": 2.5}, "bader_charge_of_the_bound_molecule_e": 0.05, "binding_energy_eV": {"r²SCAN+rVV10": -0.81, "rev-vdW-DF2": -0.78, "optB88-vdW": -1.03, "HSE06-D3(BJ)": -0.98, "ωB97M-V": -0.88, "spread": "0.25 eV (31%)"}, "vibrations": "calculated", "desorption": {"log10_prefactor_per_second_at_250_C": 17.0, "log10_rate_constant_per_second": {"r²SCAN+rVV10": [8.8, 10.4, 11.4], "rev-vdW-DF2": [9.1, 10.6, 11.6], "optB88-vdW": [6.1, 8.2, 9.6], "HSE06-D3(BJ)": [6.7, 8.7, 10.0], "ωB97M-V": [7.8, 9.6, 10.8], "spread": [3.0, 2.4, 2.0]}}}, "fastest_reaction_by_r²SCAN+rVV10_at_250_C": {"equation": "OH* + PhSH → SPh* + H₂O", "sort": "condensation of its S–H with the face's O–H group", "lengths_at_its_top_Å": {"S–H, parting": 1.79, "Si–O, parting": 1.8, "H–O, forming": 1.1, "Si–S, forming": 2.47}, "barrier_eV": {"r²SCAN+rVV10": 1.81, "rev-vdW-DF2": 1.75, "optB88-vdW": 1.92, "HSE06-D3(BJ)": 1.9, "ωB97M-V": 1.97, "spread": "0.22 eV (12%)"}, "reaction_energy_with_the_by_product_in_the_gas_eV": {"r²SCAN+rVV10": 0.53, "rev-vdW-DF2": 0.48, "optB88-vdW": 0.4, "HSE06-D3(BJ)": 0.35, "ωB97M-V": 0.46, "spread": "0.18 eV (34%)"}, "the_same_with_the_product_settled_to_a_lower_form_which_the_rates_do_not_use_eV": {"r²SCAN+rVV10": 0.33, "rev-vdW-DF2": 0.27, "optB88-vdW": 0.17, "HSE06-D3(BJ)": 0.1, "ωB97M-V": 0.22, "spread": "0.23 eV (70%)"}, "desorption_barrier_of_the_by_product_eV": {"r²SCAN+rVV10": 0.36, "rev-vdW-DF2": 0.32, "optB88-vdW": 0.39, "HSE06-D3(BJ)": 0.34, "ωB97M-V": 0.34, "spread": "0.07 eV (19%)"}, "vibrations": "calculated", "log10_prefactor_per_second_at_250_C": 11.8}, "log10_rate_of_the_fastest_reaction_per_site_per_second": {"r²SCAN+rVV10": [-12.6, -10.2, -8.6], "rev-vdW-DF2": [-12.2, -9.9, -8.3], "optB88-vdW": [-11.4, -9.2, -7.7], "HSE06-D3(BJ)": [-11.6, -9.4, -7.9], "ωB97M-V": [-13.6, -11.0, -9.3], "spread": [2.2, 1.8, 1.6]}, "other_reactions": [{"equation": "PhSH → SPh* + H*, by S–H scission, opening one of the face's Si–O bonds", "doubts": ["Some of these results are doubtful; see the notes after them."], "r²SCAN+rVV10": {"reaction_energy_eV": -1.23}, "notes_on_the_results": {"doubts": ["Its saddle is very loose, or another motion's."]}}]}}, "inhibitor_layers": {"Ru(0001)": {"form": "a layer of C₆H₅S from PhSH, held by S–Ru and C–Ru bonds (PhSH → C₆H₅S* + ½ H₂)", "molecules_in_the_cell": 3, "molecules_per_nm2": 1.9, "height_Å": 2.6, "bonds_to_the_face": {"S–Ru": {"for_each_molecule": 3.0, "mean_Å": 2.54}, "C–Ru": {"for_each_molecule": 5.7, "mean_Å": 2.32}}, "share_of_the_face_hidden_from_above": 0.79, "widest_opening_from_above_Å": 2.1, "widest_opening_with_one_missing_Å": 7.2, "energy_of_adding_the_first_eV": {"r²SCAN+rVV10": -4.57, "rev-vdW-DF2": -4.14, "optB88-vdW": -3.82, "spread": "0.75 eV (16%)"}, "loss_by_H₂": {"equation": "C₆H₅S* + H₂ → PhSH + H*", "doubts": ["Some of these results are doubtful; see the notes after them."], "top_eV": {"r²SCAN+rVV10": 0.57, "rev-vdW-DF2": 0.62, "optB88-vdW": 0.62, "spread": "0.05 eV (9%)"}, "note": "In r²SCAN+rVV10 its top is crossed far faster than this, and the rate is set by the escape of what leaves.", "reaction_energy_with_the_by_product_adsorbed_eV": {"r²SCAN+rVV10": 0.48, "rev-vdW-DF2": 0.55, "optB88-vdW": 0.58, "spread": "0.10 eV (21%)"}, "reaction_energy_with_the_by_product_in_the_gas_eV": {"r²SCAN+rVV10": 3.55, "rev-vdW-DF2": 3.25, "optB88-vdW": 3.02, "spread": "0.53 eV (15%)"}, "vibrations": "calculated", "log10_rate_per_molecule_per_second": {"r²SCAN+rVV10": [-33.6, -24.8, -19.3], "rev-vdW-DF2": [-29.6, -22.0, -16.9], "optB88-vdW": [-26.7, -19.7, -15.0], "spread": [6.9, 5.1, 4.3]}, "notes_on_the_results": {"doubts": ["A path with a saddle 1.01 eV lower was passed over, for its poorer product or its other stages.", "The layer is crowded, in that its weakest molecule gains 0.4 eV less than a lone one in r²SCAN+rVV10. Any one molecule's loss can relieve that, so a fast loss may only thin the layer."]}}}, "SiOCH": {"no_layer": "No layer was built, since by r²SCAN+rVV10 the whole molecule leaves within a second even at 100 °C, and no reaction that was found would leave a lasting product within an hour at 1 kPa and up to 400 °C."}}, "precursor_on_a_full_layer": {"Ru(0001)": {"cell": "1.57 nm², with 136 atoms in the slab and its layer, 2×2 k-points and a cutoff of 540 eV", "not_searched": ["No further reaction was searched, since in the learned potential the precursor reacts freely with the face itself."], "whole_molecule": {"held_by": "bonding of its O to the face's Ru", "shortest_distances_Å": {"its O to the face's Ru": 2.18}, "height_of_its_Ru_above_the_undisturbed_layer's_highest_heavy_atom_Å": 1.3, "bader_charge_of_the_bound_molecule_e": -1.29, "binding_energy_eV": {"r²SCAN+rVV10": -2.07, "rev-vdW-DF2": -1.69, "optB88-vdW": -1.99, "spread": "0.38 eV (18%)"}, "vibrations": "estimated", "desorption": {"log10_prefactor_per_second_at_250_C": 17.7, "log10_rate_constant_per_second": {"r²SCAN+rVV10": [-6.8, -2.1, 1.1], "rev-vdW-DF2": [-2.2, 1.6, 4.2], "optB88-vdW": [-5.8, -1.3, 1.7], "spread": [4.6, 3.7, 3.1]}}}, "fastest_reaction_by_r²SCAN+rVV10_at_250_C": {"equation": "RuO₄ → RuO₃* + O*", "doubts": ["Some of these results are doubtful; see the notes after them."], "sort": "scission of its Ru–O bond", "lengths_at_its_top_Å": {"Ru–O, parting": 2.14}, "barrier_eV": "Its top lies below the bound state that is given.", "top_eV": {"r²SCAN+rVV10": -3.92, "rev-vdW-DF2": -3.24, "optB88-vdW": -3.43, "spread": "0.68 eV (17%)"}, "reaction_energy_eV": {"r²SCAN+rVV10": -4.7, "rev-vdW-DF2": -4.01, "optB88-vdW": -4.15, "spread": "0.69 eV (15%)"}, "vibrations": "from the clean face and estimated", "notes_on_the_results": {"doubts": ["Its saddle wasn't followed down to the reactants and the products.", "The search moved inhibitors by up to 2.1 Å across the face, and the energies include that. No barrier to those moves was calculated, so the layer may block more than this shows."]}}, "log10_rate_of_the_fastest_reaction_per_site_per_second": {"r²SCAN+rVV10": [4.3, 4.3, 4.2], "rev-vdW-DF2": [4.3, 4.3, 4.2], "optB88-vdW": [4.3, 4.3, 4.2], "spread": [0.0, 0.0, 0.0]}}}, "precursor_on_a_layer_with_one_molecule_missing": {"Ru(0001)": {"cell": "1.57 nm², with 124 atoms in the slab and its layer, 2×2 k-points and a cutoff of 540 eV", "not_searched": ["No further reaction was searched, since in the learned potential the precursor reacts freely with the face itself."], "whole_molecule": {"held_by": "bonding of its O to the face's Ru", "shortest_distances_Å": {"its O to the face's Ru": 1.95}, "height_of_its_Ru_above_the_undisturbed_layer's_highest_heavy_atom_Å": 0.6, "bader_charge_of_the_bound_molecule_e": -1.42, "binding_energy_eV": {"r²SCAN+rVV10": -4.61, "rev-vdW-DF2": -4.04, "optB88-vdW": -4.15, "spread": "0.57 eV (12%)"}, "vibrations": "estimated", "desorption": {"log10_prefactor_per_second_at_250_C": 17.7, "log10_rate_constant_per_second": {"r²SCAN+rVV10": [-37.0, -26.5, -19.4], "rev-vdW-DF2": [-30.2, -21.1, -14.8], "optB88-vdW": [-31.6, -22.1, -15.7], "spread": [6.8, 5.4, 4.6]}}}, "fastest_reaction_by_r²SCAN+rVV10_at_250_C": {"equation": "RuO₄ → its products* (Ru–O parted)", "doubts": ["Some of these results are doubtful; see the notes after them."], "sort": "the reaction of a pose as DFT relaxed it", "reaction_energy_eV": {"r²SCAN+rVV10": -5.98, "rev-vdW-DF2": -5.27, "optB88-vdW": -5.31, "spread": "0.71 eV (12%)"}, "vibrations": "estimated", "notes_on_the_results": {"doubts": ["No barrier was found on the path to its product, so its rate is an upper limit.", "That nothing hinders its way from the gas is the learned potential's finding alone."]}}, "log10_rate_of_the_fastest_reaction_per_site_per_second": {"r²SCAN+rVV10": [4.3, 4.3, 4.2], "rev-vdW-DF2": [4.3, 4.3, 4.2], "optB88-vdW": [4.3, 4.3, 4.2], "spread": [0.0, 0.0, 0.0]}}}, "comparison": {"about": "These are calculated steps on ideal slabs, and no forecast of whether or where a film grows, even where the methods agree. A rule that we built on such steps called 22 of 50 published cases of selective deposition rightly (44%), where always saying “no selectivity” gets 25. What follows comes from the same states as the rates above. The precursor's uptake is how often an empty site gains it for at least a second. Where the bound molecule stays that long, every collision is assumed to count, less any that a calculated saddle before that state turns back. Otherwise it's the collisions times the chance of its likeliest reaction that leaves its central atom there. It has a range where a product can fall back or carry that atom off, or where the whole molecule, if it ignored its neighbours, would fill most sites but leaves within a second, as the further step that uses that state up takes a second or no time. Where r²SCAN+rVV10 has a by-product leave within that second, its calculated exit is the further step, and gives no range. By our own criterion the inhibitor stays where a lone molecule takes the layer's form within 100 s at 100 Pa, and then can't return to the gas within a second. A form that loses an H to a metal, or an acidic one to a bare metallic nitride's N or a metal's adsorbed O (whose hop to the metal is assumed), stays instead unless it's over 0.2 eV uphill in free energy, with that H adsorbed or gone as H₂ at 0.1 Pa, and always where we lack the H's energy. The layer is then taken to be complete, unless heat removes one of its molecules, or takes one over the top of a scission on a metal (other than a β hydrogen's), within a second, which may only thin it, and the precursor then has no rate. Nor has it where a form that wouldn't last crosses such a top, or loses one of two fragments other than H, sooner than it returns to the gas. Otherwise, where no form stays the surface is taken to be clean, though a few molecules may still break there, and where only another form does, whose layer wasn't calculated, the precursor has no rate. A layer is full by our own cut-off on what a further molecule gains, and a missing molecule's site is as it was before the inhibitor came. Further bonds, cross-links and reactions of a molecule's leftover ligands are left out, and only a few sorts of loss were searched. A form that has given off a by-product is assumed not to return, though on a hydroxylated oxide it might, by taking a neighbouring OH's proton.", "the_inhibitor's_fate": {"Ru(0001)": {"note": "These leave out its decomposition, which has no calculated rate.", "r²SCAN+rVV10": ["stays unless it decomposes", "stays unless it decomposes", "stays unless it decomposes"], "rev-vdW-DF2": ["stays unless it decomposes", "stays unless it decomposes", "stays unless it decomposes"], "optB88-vdW": ["stays unless it decomposes", "stays unless it decomposes", "stays unless it decomposes"]}, "SiOCH": {"r²SCAN+rVV10": ["reacts too slowly to stay", "reacts too slowly to stay", "reacts too slowly to stay"], "rev-vdW-DF2": ["reacts too slowly to stay", "reacts too slowly to stay", "reacts too slowly to stay"], "optB88-vdW": ["reacts too slowly to stay", "reacts too slowly to stay", "reacts too slowly to stay"], "HSE06-D3(BJ)": ["reacts too slowly to stay", "reacts too slowly to stay", "reacts too slowly to stay"], "ωB97M-V": ["reacts too slowly to stay", "reacts too slowly to stay", "reacts too slowly to stay"]}}, "log10_of_the_precursor's_uptake_on_Ru(0001)_over_that_on_SiOCH": {"without the inhibitor": {"r²SCAN+rVV10": [13.2, 11.5, 10.2], "rev-vdW-DF2": [13.8, 11.9, 10.6], "optB88-vdW": [12.0, 10.5, 9.5], "spread": [1.8, 1.4, 1.1]}}, "at_250_C": {"the inhibitor": "By r²SCAN+rVV10, on Ru(0001) the inhibitor stays unless it decomposes, and on SiOCH it reacts too slowly to stay. On Ru(0001) one more molecule would still lower the free energy, by about 1.4 eV, so a real layer is probably denser, and may block better. On Ru(0001) no rate is given for the layer's loss by heat. The film's own surface is like Ru(0001), so in this model further doses of the inhibitor would fare on the film as they do there.", "without the inhibitor": "By r²SCAN+rVV10, on Ru(0001) the precursor binds by 4.8 eV and stays, and is assumed to be taken up at every collision, which is an upper limit, as any barrier on its way in is left out. On SiOCH the precursor is taken up by reacting (C–H* + RuO₄ → C–(RuO₄·H)*), at about 10^-7 s⁻¹. On SiOCH a reaction whose path wasn't found could be faster. Its calculated uptake is at least tenfold faster on Ru(0001) by all 3 methods."}}, "run_times": {"about": "Measured hours of all the calculations that this pair draws on, most of which other records share. A card is a GPU.", "programs": ["dft", "dft", "PET-MAD-S 1.6.0", "simple-dftd3 1.7"], "r²SCAN+rVV10": {"core_hours": 1731.68}, "rev-vdW-DF2": {"core_hours": 176.71}, "optB88-vdW": {"core_hours": 232.85}, "HSE06-D3(BJ)": {"core_hours": 0.18, "card_hours": 0.09}, "ωB97M-V": {"core_hours": 0.44, "card_hours": 0.2}, "searches, and other runs": {"core_hours": 399.17, "card_hours": 0.2}}}